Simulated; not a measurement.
{"formula": "Rb2SrCeS4", "space_group": "P2/m", "property": "spin–orbit splittings at the band edges", "method": {"name": "r²SCAN with spin–orbit coupling", "program": "dft", "known_error": "In our tests on 11 semiconductors with no atom heavier than tellurium, r²SCAN's split-off energies were typically 5% under the measured ones (in Carrier and Wei, arXiv:cond-mat/0403409), while its gaps are usually too narrow, and its spin splittings have had only one test against measurement (Sakano et al., arXiv:1205.3005)."}, "notes": ["The bands, and so the gap, were made self-consistent with spin–orbit coupling, with no atom moved.", "The crystal has an inversion, which with time reversal keeps every level twofold, so no band's spins are split.", "Coordinates of k are in the reciprocal axes of the conventional cell.", "The remaining notes are on the crystal's structure and ground state.", "r²SCAN leaves the 4f electron of trivalent Ce at the Fermi level, which can make an insulator a metal. A partly filled 4f shell has several states in r²SCAN, and a calculation can end in one that is up to 0.1 eV per atom above the lowest.", "The gap in r²SCAN+rVV10 is typically 20 to 30% too narrow, by our tests."], "caution": "The crystal's structure or ground state is in some doubt; see the notes after the results.", "values": {"r²SCAN_gap_without_the_coupling_eV": 1.14, "r²SCAN_gap_with_the_coupling_eV": 1.0, "valence_top_at": "zone-boundary point k = (0.5, 0, −0.5)", "conduction_bottom_at": "zone-boundary point k = (0, 0.5, 0.5)", "valence_spin_splitting_meV": 0, "valence_spin_splitting_coefficient_α_eV_Å": 0, "conduction_spin_splitting_meV": 0, "conduction_spin_splitting_coefficient_α_eV_Å": 0}, "structure": {"cell": {"a": 7.33, "b": 4.239, "c": 7.951, "beta": 107.76}, "sites": [["Rb", "1a", 0, 0, 0], ["Rb", "1e", 0.5, 0.5, 0], ["Sr", "1f", 0, 0.5, 0.5], ["Ce", "1g", 0.5, 0, 0.5], ["S", "2m", 0.26, 0, 0.699], ["S", "2n", 0.287, 0.5, 0.3043]], "relaxed_in": "r²SCAN+rVV10", "starting_structure": "a calculated one from the Alexandria database"}, "ground_state": {"method": "r²SCAN+rVV10", "program": "dft", "energy_above_hull_meV_per_atom": 8, "magnetic_order": "none"}, "notes_on_the_results": {"notes": ["Without the coupling, neither edge is a threefold level that lies clear of the other bands, so no split-off energy is given.", "The remaining notes are on the crystal's structure and ground state.", "Its Ce comes out tetravalent, with no moment, which is doubtful in a compound without N, O, F or Cl: in our tests Ce was trivalent in all 30 such compounds that had a gap and a measured structure, though most of their formulas ask for that. So the real crystal, if it exists, may have moments on Ce, and then a narrower gap or none, whatever the method's usual error."]}, "run_times": {"this_property": ["r²SCAN single point, 2 runs (8 atoms): 8 s (36 k-points) and 17 s (168 k-points) on 4 vCPUs (Intel Xeon).", "r²SCAN single point with band energies, 2 runs (8 atoms, 36 k-points): 11 s (bands at 109 k-points) and 12 s (bands at 46 k-points) on 4 vCPUs (AMD EPYC).", "r²SCAN+SOC single point with band energies (8 atoms, 36 k-points, with a search for the band edges over many further k-points): 8 s on 16 vCPUs (AMD EPYC).", "Together these used 5.3 vCPU-minutes."]}}